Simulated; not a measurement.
{"formula": "Sr5Se4S", "space_group": "I4/mmm", "property": "refractive index and optical absorption", "method": {"name": "r²SCAN+rVV10 by independent particles, moved to HSE06's gap, without excitons, local fields, phonons or spin–orbit coupling", "program": "dft", "known_error": "In our tests on 54 crystals with direct gaps over 1.2 eV, it missed the refractive index measured below the gap by 3% on average, while Abbe numbers were about a quarter too high, and absorption near the edge was often only half the measured."}, "notes": ["The onsets share the error of HSE06's gap. In our tests on 150 semiconductors to which it gave 1 to 4 eV, HSE06 missed the measured gap by 0.3 eV on average, and was up to about 1 eV too narrow in ionic ones.", "Coordinates of k are in the reciprocal axes of the conventional cell.", "The remaining notes are on the crystal's structure and ground state.", "The gap in r²SCAN+rVV10 is typically 20 to 30% too narrow, by our tests."], "caution": "Some of these results are doubtful; see the notes after them.", "structure": {"cell": {"a": 4.384, "c": 30.978}, "sites": [["Sr", "2a", 0, 0, 0], ["Sr", "4e", 0, 0, 0.1998], ["Sr", "4e", 0, 0, 0.4022], ["Se", "4e", 0, 0, 0.0992], ["Se", "4e", 0, 0, 0.3008], ["S", "2b", 0, 0, 0.5]], "relaxed_in": "r²SCAN+rVV10", "starting_structure": "a calculated one from the Alexandria database"}, "values": {"refractive_index_at_long_wavelengths": 2.16, "electronic_permittivity": 4.65, "refractive_index_at_589_nm": 2.26, "birefringence_at_long_wavelengths": 0.001, "birefringence_at_589_nm": 0.001, "abbe_number": 15, "onset_of_direct_absorption_at_1_per_μm_eV": 3.63, "onset_above_band_gap_eV": 0.54, "onset_of_direct_absorption_at_10_per_μm_eV": 3.83, "direct_absorption_at_589_nm_per_μm": 0, "efficiency_of_an_ideal_solar_cell_0.5_μm_thick_by_direct_absorption_percent": 0.8}, "ground_state": {"method": "r²SCAN+rVV10", "program": "dft", "energy_above_hull_meV_per_atom": 7, "magnetic_order": "none"}, "notes_on_the_results": {"notes": ["Every transition is moved up by 0.49 eV, which makes the least direct gap 3.14 eV, as in HSE06. The band gap in HSE06 is 3.09 eV, and without phonons nothing is absorbed between the two.", "The transition across r²SCAN+rVV10's least direct gap, at a point near k = (0, 0, 0.67), is forbidden or nearly so: its Kane energy 2|p|²/m is under 0.01 eV. The first transition at that point whose mean Kane energy is 1 eV or more lies 0.47 eV higher.", "Direct absorption that is under 1 per μm, but can still matter in a thick piece, begins at the least direct gap of 3.14 eV.", "Some polarisation reaches 1 per μm at 3.59 eV, and at 3.68 eV all of them do, a spread of 0.10 eV. By axis, it is first reached at 3.59 eV across c and 3.68 eV along c.", "Up to 10 eV, the mean ε₂, smoothed, has peaks of 7.1 at 6.8 eV and 6.9 at 7.6 eV.", "Sunlight (AM1.5G) offers 1.4 mA/cm² above the band gap of 3.09 eV, of which a film 500 nm thick on a mirror, with no reflection at its front, absorbs 0.3 by direct transitions. With only the radiative loss of a perfect absorber with that gap, a film's efficiency would be 0.8%.", "Spin–orbit coupling, which is left out, narrows the least direct gap by 0.14 eV, and may move the onsets by as much."]}, "run_times": {"this_property": ["HSE06 single point with band energies (10 atoms, 49 k-points, bands at 4 k-points): 25 s on 16 vCPUs (AMD EPYC).", "r²SCAN+rVV10 single point with independent-particle optics, 2 runs (10 atoms, 81 k-points): 25 s (1 k-point for the optics, 48 empty bands) and 6.9 min (78 empty bands) on 4 vCPUs (AMD EPYC).", "Together these used 36 vCPU-minutes."]}}